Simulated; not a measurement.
{"formula": "Sc8MgAg2", "space_group": "C2/m", "property": "orbital make-up of the electronic states", "method": {"name": "r²SCAN, with Löwdin's projections of the states", "program": "our DFT code", "known_error": "In our tests on 61 crystals, our DFT code and VASP agreed within 0.05 eV on a centre and 1 point on a share nine times in ten, but another choice of orbitals often changes a share by 10 to 60% of itself, and typically moves a centre by 0.1 eV, or by 0.3 for an early metal's d and 0.7 for a metal's p."}, "notes": ["Our DFT code projects the states on free atoms' orbitals, made orthogonal by Löwdin's method, and our own script averages over energy, so counts and shares are approximate.", "A shell's centre is the mean energy of the middle 80% of its filled states, over all its element's atoms, and its marks are the means around their 10% and 90% points. Its count includes its share of the bonds, so a formally empty shell has one too.", "Energies are from the Fermi level, and states are counted down to −12 eV, or −17 for Sc 3d. A shell may have gaps between its marks, so its centre is a mean and needn't be a level. Weight in a distant band can pull a mark far out, and the centre too.", "Densities of states are of both spins, and are converged to about 5%, except beside narrow peaks and in dips. Those at the Fermi level are averaged over about 0.1 eV, so beside a steep edge they take in its tail.", "The rest of the states lies in shells that aren't named, such as most elements' outer s, or in no orbital, as between the atoms. Most metals' empty p shells aren't projected on, so their neighbours' counts and shares take in part of that weight.", "The d shell of Sc is wide enough to take in part of the neighbours' states, so its weight in the filled states and at the Fermi level can be too high."], "caution": "The crystal's structure or ground state is in some doubt; see the notes after the results.", "structure": {"cell": {"a": 15.069, "b": 4.897, "c": 7.761, "beta": 118.44}, "sites": [["Sc", "4i", 0.0994, 0, 0.4668], ["Sc", "4i", 0.1862, 0, 0.9545], ["Sc", "4i", 0.3487, 0, 0.789], ["Sc", "4i", 0.4399, 0, 0.2716], ["Mg", "2a", 0, 0, 0], ["Ag", "4i", 0.2802, 0, 0.3686]], "relaxed_in": "r²SCAN", "starting_structure": "a calculated one from the Alexandria database"}, "values": {"filled_shells": {"Sc 3d": {"electrons_per_atom": 1.9, "centre_eV": -0.94, "lower_mark_eV": -3.1, "upper_mark_eV": -0.2}, "Ag 4d": {"electrons_per_atom": 9.7, "centre_eV": -5.29, "lower_mark_eV": -5.5, "upper_mark_eV": -5.0}}, "states_at_the_fermi_level_per_eV_per_atom": 1.1, "mean_states_per_eV_per_atom_in_ranges_from_the_fermi_level": {"−1.5 to 0 eV": 0.94, "−0.3 to 0 eV": 1.16, "0 to 0.3 eV": 1.09, "0 to 1.5 eV": 1.26}, "shares_at_the_fermi_level_percent": {"Sc 3d": 79, "Ag 4d": 2, "the rest": 19}, "states_at_the_fermi_level_per_eV_per_atom_of_its_element": {"Sc 3d": 1.19, "Ag 4d": 0.1}}, "ground_state": {"method": "r²SCAN", "program": "our DFT code", "energy_above_hull_meV_per_atom": 65, "magnetic_order": "ferromagnetic", "kind_of_order_is_decided_in_this_method": false}, "notes_on_the_results": {"notes": ["Within 1.5 eV of the Fermi level the density of states, per eV and atom and averaged over about 0.1 eV, is highest (1.42) at +1.15 eV. Within 1.5 eV of the Fermi level it is lowest (0.57) at the lower end of that range.", "The remaining notes are on the crystal's structure and ground state.", "The magnetic order is undecided, since the lowest states are too close to rank with confidence. DFT often gives a metal weak moments that the real one lacks, so this one's may not be real."]}, "run_times": {"this_property": ["Our DFT code, r²SCAN single point with density of states (11 atoms, 320 k-points, 1,960-point k-mesh for the density of states, spin-polarised): 2.2 min on 16 vCPUs (AMD EPYC)."]}}